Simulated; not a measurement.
{"material": "amorphous SiO₂/largely crystalline HfO₂ with an oxide layer of 50% Sm and 50% V", "family": "dipole layers between amorphous silica and largely crystalline hafnia", "design": {"dopant": "Sm", "codopant": "V", "share": 50}, "added_cations_1e14_per_cm2": {"Sm": 3.63, "V": 3.63}, "method": "Learned potentials made this structure. NEP89 quenched the two films, and PET-MAD relaxed them, and then, with every mass set to 25 u, melted the middle of the stack at 5000 K, held it at 3200 K for 4.5 ps, cooled it to 1400 K in 9 ps and then to 100 K, and relaxed it. r²SCAN in our DFT code at 500 eV (PAW, Γ point, dipole correction) then relaxed it for up to 12 steps, towards 0.12 eV/Å. Atoms tagged 0 stayed where the potentials put them, and those tagged 2 moved as one body. The undoped stacks' and crystalline oxides' values were calculated beforehand in our DFT code, with the same PAW files. A threshold shift is the vacuum step of a blank, which is the same stack with a layer of HfO₂, less this stack's. The learned potential is poor for open 4f shells, so it melted Y in place of Sm, and only the DFT relaxation tells the two apart. There Sm is trivalent, with its 4f electrons held in the core, so their levels are left out of the gap.", "check_against_measurements": "This method missed its check: for six elements, differences between mean shifts were 0.32 V off, where 0.25 was allowed and predicting no change gives 0.44. That supports a large change's direction, and not its size. The other quantities are unchecked. No measured shift was compared for Sm. No measured shift was compared for V.", "limits": "There is no silicon channel, gate metal or fixed charge, and the layer was put at the interface by hand. The potentials have no explicit long-range electrostatics. PET-MAD's energies favour large dipoles more than r²SCAN's do, so it probably exaggerates differences between layers. The slab's free faces can set its gap. The melt's height is fixed by an assumed volume for each oxide, which the added thickness mostly repeats.", "note": "This is one small glass. Its step scatters from glass to glass by 0.6 to 1.2 V, depending on the layer, so only the mean of many is a prediction. A state's shares are as our DFT code divides it among the atoms, and another division would give other shares.", "caution": "Some of these results are doubtful; see the notes after them.", "zero_of_the_shifts": "The blank only adds HfO₂ to HfO₂, which should shift nothing, yet its vacuum step lies 0.26 ± 0.05 V from that of the stack with no layer, for an unknown cause. So the zero of these shifts is unsure by about that much, and those from the blank were mostly more negative than the measured ones. This layer's mean shift is negative from the blank and positive from the stack with no layer, so the calculation doesn't show which way it moves a threshold.", "threshold_shift_of_all_cells_V": {"mean": -0.241, "standard_error": 0.066, "cells": 127, "mean_from_the_stack_with_no_layer": 0.026}, "r2SCAN": {"vacuum_step_hafnia_less_silica_eV": -1.841, "slab_gap_eV": 2.797, "highest_filled_state_shares": {"O": 0.94, "Si": 0.03, "Hf": 0.01, "Sm": 0.01, "V": 0.01}, "lowest_empty_state_shares": {"O": 0.27, "Si": 0.0, "Hf": 0.03, "Sm": 0.02, "V": 0.68}, "threshold_shift_V": 0.197, "largest_force_left_eV_per_angstrom": 0.071, "dopants": {"Sm": {"effective_coordination_number": 5.4, "oxygen_bond_angstrom": 2.316, "share_of_its_oxygens_on_Si": 0.29, "share_of_its_oxygens_on_Hf": 0.43}, "V": {"effective_coordination_number": 3.65, "oxygen_bond_angstrom": 1.703, "share_of_its_oxygens_on_Si": 0.19, "share_of_its_oxygens_on_Hf": 0.38}}, "Si_O_Si_bridges": 44, "oxygens_on_one_Si": 8, "O_O_bonds": 0}, "structure_from_the_learned_potentials": {"cell_angstrom": [10.5, 10.5, 30.0], "elements": "O Si Si O O Si Si O O Si O O Si O O O O O Si O O O O O O O O O Si O O Si O O O Si Si O O O Si O O O Si O O Si O O Si Si Si O Si O O O O Si O O Si Si Si O Si Si O O O O O O Hf O Hf Hf O O O O Hf Hf O Hf O O O O O O Hf Hf O O Hf Hf O O Hf O O Hf Hf O O O O Hf Hf O O Hf O O Hf O O O O O Hf O O Hf O Hf O Hf O O O O Hf O O O Hf O O O O Hf O Sm O Sm O Sm O O O V O O O V V O O O O O Sm V O O", "tags": "011101000001011010001111010101010000000011110111101000111001010111011001112211222121221112221211221122122221111211211122121212111222221211221121111111111111111111111111", "positions_angstrom": [[0.079, 10.281, 7.808], [9.127, 2.177, 10.939], [7.077, 5.686, 10.927], [1.119, 3.575, 9.971], [1.404, 2.57, 7.604], [7.128, 3.505, 9.165], [5.028, 10.358, 7.172], [2.867, 2.865, 5.494], [10.083, 4.404, 7.828], [9.795, 4.608, 6.216], [2.537, 8.238, 8.576], [10.205, 2.828, 12.003], [1.362, 2.436, 5.983], [7.571, 9.585, 14.201], [4.292, 0.01, 11.22], [9.0, 10.304, 5.649], [8.054, 6.967, 10.797], [5.268, 10.115, 8.752], [1.043, 3.939, 8.404], [8.203, 4.44, 5.865], [8.684, 9.147, 9.355], [5.7, 6.199, 11.586], [2.324, 2.459, 12.209], [0.71, 8.971, 10.303], [4.459, 1.349, 6.869], [7.024, 2.424, 18.221], [0.972, 0.906, 5.592], [4.525, 8.047, 10.194], [0.024, 10.211, 6.171], [1.193, 4.879, 12.288], [4.045, 9.175, 6.639], [6.631, 2.969, 11.813], [6.815, 3.069, 7.648], [0.403, 8.743, 5.649], [2.076, 5.134, 8.009], [9.358, 0.05, 8.86], [3.682, 5.298, 8.231], [0.218, 3.483, 5.456], [10.279, 6.094, 5.766], [7.656, 1.917, 5.53], [4.326, 6.618, 10.885], [0.743, 7.526, 12.52], [7.467, 4.424, 11.896], [5.467, 2.745, 12.82], [0.621, 7.326, 6.39], [3.974, 5.455, 9.802], [8.626, 3.107, 9.707], [5.128, 9.558, 10.285], [6.625, 9.313, 10.929], [2.228, 7.192, 6.179], [6.266, 9.883, 15.169], [4.264, 2.882, 6.34], [7.805, 0.562, 6.394], [8.265, 0.832, 7.939], [0.236, 8.927, 11.861], [6.125, 2.815, 10.244], [6.969, 5.113, 9.394], [6.435, 10.212, 6.39], [4.238, 3.925, 7.598], [1.575, 6.354, 11.78], [4.31, 6.599, 7.478], [1.222, 6.481, 10.193], [3.308, 7.849, 7.188], [1.237, 3.393, 11.589], [1.137, 7.794, 9.241], [9.754, 0.885, 10.19], [7.058, 3.302, 6.077], [8.029, 8.589, 10.734], [3.151, 6.638, 11.992], [5.545, 3.432, 5.461], [0.199, 7.421, 7.974], [9.062, 8.972, 11.961], [9.804, 7.345, 20.951], [4.834, 6.286, 18.493], [4.233, 3.792, 23.018], [0.351, 3.795, 24.493], [5.822, 9.001, 20.372], [3.04, 7.372, 18.848], [5.649, 5.547, 22.536], [3.119, 5.542, 22.73], [2.793, 0.291, 24.541], [5.815, 8.507, 15.92], [6.897, 2.041, 24.119], [0.768, 5.544, 20.504], [8.37, 5.543, 22.731], [6.898, 9.041, 24.119], [1.836, 9.199, 18.787], [1.741, 7.346, 20.482], [5.048, 2.639, 16.221], [8.042, 7.291, 24.542], [5.602, 3.795, 24.491], [5.646, 2.045, 22.533], [3.048, 3.62, 19.38], [1.648, 9.04, 24.12], [7.088, 8.516, 18.512], [9.701, 3.757, 20.885], [1.648, 5.541, 24.121], [4.234, 7.293, 23.02], [4.416, 9.073, 18.868], [9.848, 5.546, 19.137], [1.648, 2.042, 24.119], [0.352, 0.295, 24.492], [10.433, 0.306, 17.135], [9.485, 3.792, 23.019], [9.484, 7.294, 23.019], [0.351, 7.297, 24.495], [0.397, 2.046, 22.535], [2.247, 7.329, 17.091], [9.761, 0.257, 20.896], [8.621, 7.226, 19.309], [5.869, 5.69, 20.37], [3.12, 9.041, 22.731], [7.28, 5.706, 18.753], [8.528, 3.878, 19.091], [8.043, 0.291, 24.541], [1.65, 2.2, 18.646], [6.181, 7.164, 17.271], [4.475, 3.97, 20.754], [2.792, 7.289, 24.543], [3.119, 2.044, 22.73], [4.329, 2.001, 18.991], [8.369, 9.043, 22.731], [3.21, 0.222, 19.134], [2.794, 3.791, 24.544], [1.717, 3.629, 20.789], [9.483, 0.293, 23.018], [9.729, 8.924, 18.877], [5.875, 2.018, 20.312], [4.509, 0.241, 20.862], [4.233, 0.293, 23.018], [5.601, 0.296, 24.491], [0.399, 5.547, 22.536], [8.37, 2.043, 22.729], [5.601, 7.296, 24.494], [0.58, 9.134, 20.448], [0.398, 9.046, 22.535], [5.088, 0.116, 14.424], [0.896, 2.532, 15.77], [6.898, 5.541, 24.12], [5.648, 9.045, 22.536], [4.522, 7.278, 20.86], [6.923, 0.303, 20.062], [8.044, 3.791, 24.543], [0.357, 1.974, 20.444], [1.792, 0.415, 20.568], [8.35, 0.234, 18.365], [6.966, 3.771, 20.443], [4.008, 1.231, 12.902], [9.424, 0.926, 14.586], [0.52, 8.516, 16.955], [2.611, 0.542, 16.943], [7.588, 2.851, 15.302], [6.884, 0.358, 16.444], [8.673, 5.631, 16.16], [9.4, 5.342, 14.687], [2.303, 5.378, 19.004], [10.044, 8.881, 15.014], [9.324, 9.92, 13.954], [1.197, 1.444, 17.02], [9.034, 4.213, 17.037], [0.432, 10.153, 12.858], [9.475, 2.084, 18.959], [7.084, 7.325, 20.734], [9.165, 7.064, 17.064], [9.605, 3.099, 14.483], [6.552, 2.189, 16.466], [7.885, 1.881, 11.953], [6.964, 5.843, 16.004]]}, "structure_after_r2SCAN": {"cell_angstrom": [10.5, 10.5, 30.0], "elements": "O Si Si O O Si Si O O Si O O Si O O O O O Si O O O O O O O O O Si O O Si O O O Si Si O O O Si O O O Si O O Si O O Si Si Si O Si O O O O Si O O Si Si Si O Si Si O O O O O O Hf O Hf Hf O O O O Hf Hf O Hf O O O O O O Hf Hf O O Hf Hf O O Hf O O Hf Hf O O O O Hf Hf O O Hf O O Hf O O O O O Hf O O Hf O Hf O Hf O O O O Hf O O O Hf O O O O Hf O Sm O Sm O Sm O O O V O O O V V O O O O O Sm V O O", "tags": "011101000001011010001111010101010000000011110111101000111001010111011001112211222121221112221211221122122221111211211122121212111222221211221121111111111111111111111111", "positions_angstrom": [[0.079, 10.281, 7.808], [9.109, 2.193, 10.89], [7.089, 5.703, 10.926], [1.128, 3.624, 9.968], [1.404, 2.57, 7.604], [7.12, 3.534, 9.154], [5.028, 10.358, 7.172], [2.867, 2.865, 5.494], [10.083, 4.404, 7.828], [9.795, 4.608, 6.216], [2.537, 8.238, 8.576], [10.156, 2.904, 11.936], [1.362, 2.436, 5.983], [7.507, 9.953, 13.988], [4.262, 0.013, 11.186], [9.0, 10.304, 5.649], [8.063, 6.988, 10.823], [5.268, 10.115, 8.752], [1.043, 3.939, 8.404], [8.203, 4.44, 5.865], [8.679, 9.151, 9.35], [5.703, 6.191, 11.585], [2.245, 2.653, 12.28], [0.701, 9.025, 10.273], [4.459, 1.349, 6.869], [7.22, 2.728, 18.025], [0.972, 0.906, 5.592], [4.503, 8.04, 10.215], [0.024, 10.211, 6.171], [1.036, 4.995, 12.293], [4.045, 9.175, 6.639], [6.649, 2.983, 11.805], [6.815, 3.069, 7.648], [0.403, 8.743, 5.649], [2.076, 5.134, 8.009], [9.358, 0.05, 8.86], [3.682, 5.298, 8.231], [0.218, 3.483, 5.456], [10.279, 6.094, 5.766], [7.656, 1.917, 5.53], [4.319, 6.605, 10.894], [0.802, 7.674, 12.532], [7.498, 4.434, 11.88], [5.502, 2.779, 12.834], [0.621, 7.326, 6.39], [3.966, 5.452, 9.805], [8.621, 3.123, 9.665], [5.114, 9.551, 10.275], [6.61, 9.309, 10.919], [2.228, 7.192, 6.179], [6.285, 10.128, 15.078], [4.264, 2.882, 6.34], [7.805, 0.562, 6.394], [8.265, 0.832, 7.939], [0.23, 9.029, 11.831], [6.12, 2.855, 10.242], [6.974, 5.143, 9.388], [6.435, 10.212, 6.39], [4.238, 3.925, 7.598], [1.554, 6.444, 11.799], [4.31, 6.599, 7.478], [1.214, 6.541, 10.214], [3.308, 7.849, 7.188], [1.165, 3.518, 11.574], [1.129, 7.828, 9.233], [9.768, 0.905, 10.172], [7.058, 3.302, 6.077], [8.023, 8.607, 10.732], [3.147, 6.601, 12.012], [5.545, 3.432, 5.461], [0.199, 7.421, 7.974], [9.064, 9.033, 11.938], [10.032, 7.613, 20.767], [5.067, 6.506, 18.353], [4.468, 4.068, 22.829], [0.586, 4.071, 24.303], [6.066, 9.268, 20.193], [3.278, 7.628, 18.689], [5.884, 5.823, 22.346], [3.354, 5.818, 22.541], [3.028, 0.566, 24.352], [6.018, 8.71, 15.821], [7.132, 2.317, 23.929], [0.993, 5.804, 20.315], [8.605, 5.818, 22.541], [7.133, 9.316, 23.929], [2.095, 9.444, 18.608], [1.96, 7.618, 20.306], [5.162, 3.038, 16.11], [8.277, 7.566, 24.353], [5.837, 4.071, 24.301], [5.881, 2.321, 22.344], [3.279, 3.902, 19.189], [1.883, 9.315, 23.931], [7.302, 8.776, 18.374], [9.938, 4.046, 20.689], [1.883, 5.817, 23.932], [4.469, 7.568, 22.83], [4.665, 9.323, 18.689], [10.085, 5.818, 18.929], [1.882, 2.317, 23.929], [0.587, 0.57, 24.302], [10.731, 0.594, 16.952], [9.72, 4.068, 22.829], [9.719, 7.569, 22.829], [0.586, 7.572, 24.305], [0.632, 2.322, 22.346], [2.524, 7.532, 16.921], [9.997, 0.532, 20.7], [8.848, 7.497, 19.142], [6.099, 5.945, 20.198], [3.355, 9.317, 22.541], [7.515, 5.959, 18.583], [8.756, 4.148, 18.894], [8.278, 0.566, 24.352], [1.847, 2.55, 18.422], [6.42, 7.363, 17.131], [4.705, 4.232, 20.579], [3.027, 7.564, 24.354], [3.354, 2.319, 22.54], [4.544, 2.265, 18.824], [8.604, 9.318, 22.541], [3.472, 0.463, 18.932], [3.029, 4.067, 24.355], [1.961, 3.889, 20.606], [9.718, 0.568, 22.828], [9.987, 9.163, 18.683], [6.092, 2.299, 20.138], [4.734, 0.5, 20.678], [4.468, 0.568, 22.828], [5.836, 0.572, 24.302], [0.634, 5.822, 22.347], [8.605, 2.319, 22.539], [5.836, 7.571, 24.305], [0.82, 9.41, 20.252], [0.633, 9.321, 22.345], [4.959, 0.232, 14.494], [1.216, 2.769, 15.551], [7.133, 5.817, 23.931], [5.883, 9.321, 22.346], [4.751, 7.55, 20.681], [7.136, 0.59, 19.893], [8.279, 4.067, 24.354], [0.585, 2.251, 20.246], [2.019, 0.708, 20.33], [8.545, 0.498, 18.108], [7.205, 4.034, 20.266], [3.917, 1.301, 12.878], [9.482, 1.164, 14.531], [0.768, 8.764, 16.711], [2.912, 0.823, 16.806], [7.681, 3.16, 15.147], [6.922, 0.658, 16.282], [8.845, 5.908, 15.988], [9.57, 5.711, 14.515], [2.522, 5.656, 18.854], [9.88, 9.096, 14.91], [9.28, 10.188, 13.839], [1.492, 1.729, 16.836], [9.27, 4.455, 16.805], [0.415, 10.315, 12.759], [9.706, 2.375, 18.76], [7.314, 7.575, 20.573], [9.277, 7.337, 16.917], [9.812, 3.395, 14.378], [6.65, 2.505, 16.304], [7.875, 1.865, 11.893], [7.136, 6.041, 15.828]]}, "notes_on_the_results": {"known_limit": "Where our DFT code holds a lanthanide's 4f shell in the core, it uses pslibrary's PAW files with an added f projector. That projector was set by agreement with VASP, so a repeat in VASP isn't wholly independent. "}, "run_times": ["melt and quench of 2 cells with the learned potential PET-MAD, 64 runs (168 atoms): 2,203 to 5,305 s each on 4 vCPUs (AMD EPYC, Intel Xeon).", "r²SCAN relaxation in our DFT code, 128 runs (168 atoms): 153 to 782 s each on 16 vCPUs (AMD EPYC, Intel Xeon).", "HSE06 single point in our DFT code, 4 runs (168 atoms): 536 to 917 s each on 16 vCPUs (AMD EPYC)."]}